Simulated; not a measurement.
{"formula": "Ba2Ta5O9", "space_group": "P4/mmm", "property": "relaxed structure and formation energy", "method": {"name": "r²SCAN", "program": "dft", "known_error": "On oxides and halides in our tests, it missed measured formation enthalpies by 0.07 eV per atom and volumes by 1% on average. Its competing phases and elements may have used one too. Put on one zero, their energies agreed within 0.13 meV per atom in nine of ten, but about one magnetic run in fifty ended in another state."}, "notes": ["A learned potential took the relaxation's first steps, and DFT finished it. No distortion of lower symmetry was looked for, except any that an order of spins or orbitals brings, so the crystal may be unstable against one.", "The values with spin–orbit coupling rest on a further run, with no atom moved. All the others leave it out.", "The hull is built from a list of measured and predicted phases of these elements, in the same method. Most of those were relaxed by a learned potential and then loosely by DFT, which in a few left the potential's cell as it was.", "In our tests the cohesive energies of 22 transition metals missed by 0.4 eV per atom on average, and a compound carries its elements' errors in proportion.", "The states at the Fermi level are averaged over about 0.1 eV.", "A label such as Ta1 counts that element's sites, in the structure's order.", "The formation energy is relative to bcc Ba, bcc Ta and O₂ molecules.", "Our list of phases has no other structure of this formula, so none was compared."], "structure": {"cell": {"a": 4.171, "c": 12.205}, "sites": [["Ba", "2g", 0, 0, 0.169], ["Ta", "1c", 0.5, 0.5, 0], ["Ta", "2e", 0, 0.5, 0.5], ["Ta", "2h", 0.5, 0.5, 0.3385], ["O", "1b", 0, 0, 0.5], ["O", "2f", 0, 0.5, 0], ["O", "2h", 0.5, 0.5, 0.1612], ["O", "4i", 0, 0.5, 0.3259]], "relaxed_in": "r²SCAN", "before_relaxation": {"source": "a calculated one from the Open Quantum Materials Database", "space_group": "P4/mmm", "cell": {"a": 4.179, "c": 12.249}, "sites": [["Ba", "2g", 0, 0, 0.1679], ["Ta", "1c", 0.5, 0.5, 0], ["Ta", "2e", 0, 0.5, 0.5], ["Ta", "2h", 0.5, 0.5, 0.3379], ["O", "1b", 0, 0, 0.5], ["O", "2f", 0, 0.5, 0], ["O", "2h", 0.5, 0.5, 0.1618], ["O", "4i", 0, 0.5, 0.326]]}}, "values": {"formation_energy_eV_per_atom": -2.831, "energy_above_hull_meV_per_atom": 15, "cohesive_energy_eV_per_atom": 7.17, "band_gap_eV": 0.0, "states_at_fermi_level_per_eV_per_atom": 0.13, "unenhanced_sommerfeld_coefficient_mJ_per_K2_per_mol_of_atoms": 0.3, "density_g_per_cm3": 10.35, "volume_Å3_per_atom": 13.27, "magnetic_order": "none", "formation_energy_with_spin_orbit_eV_per_atom": -2.828, "band_gap_with_spin_orbit_eV": 0.0, "states_at_fermi_level_with_spin_orbit_per_eV_per_atom": 0.13, "dimensions_of_bonding": 3, "is_polar": false, "nearest_neighbours_Å": {"Ta–O": 1.97, "Ba–O": 2.83}, "neighbours": {"Ba": "12 O (4 at 2.83, 4 at 2.93 and 4 at 2.95 Å) [BaO₁₂ cuboctahedron]", "Ta1": "6 O (2 at 1.97 and 4 at 2.09 Å) [TaO₆ octahedron]", "Ta2": "4 O (2 at 2.09 and 2 at 2.13 Å) and 8 Ta (4 at 2.87 and 4 at 2.95 Å)", "Ta3": "5 O (4 at 2.09 and 1 at 2.16 Å) and 4 Ta at 2.87 Å [TaO₅ square pyramid]", "O1": "4 Ta at 2.09 Å", "O2 and O3": "2 Ta at 1.97 to 2.16 Å (180° apart) and 4 Ba at 2.93 to 2.95 Å", "O4": "3 Ta (2 at 2.09 and 1 at 2.13 Å) and 2 Ba at 2.83 Å"}, "shortest_distances_of_other_pairs_Å": {"Ba–Ta": 3.6}, "lowest_mixture_of_other_formulas": [{"formula": "Ba3Ta5O15", "space_group": "P4/mbm", "share_of_atoms": 0.719, "formation_energy_eV_per_atom": -3.266, "structure_is_from": "the Materials Project"}, {"formula": "Ba5Ta4O15", "space_group": "P-3m1", "share_of_atoms": 0.15, "formation_energy_eV_per_atom": -3.315, "structure_is_from": "the Materials Project"}, {"formula": "Ta", "space_group": "P-42_1m", "share_of_atoms": 0.131, "formation_energy_eV_per_atom": -0.01, "lies_below_the_elements_reference": true, "structure_is_from": "the Materials Project"}], "energy_above_that_mixture_meV_per_atom": 15}, "notes_on_the_results": {"notes": ["The relaxed crystal is itself among the listed phases, one built by analogy with a form of Ba₂Nb₅O₉.", "No lower state came from starting with parallel or opposed spins."]}, "run_times": {"relaxation_and_ground_state": ["The learned potential PET-MAD, first guess at the structure, which DFT may not use (16 atoms): 17 s on 4 vCPUs (AMD EPYC).", "r²SCAN single point, 10 runs (16 atoms): from 6 s (150 k-points, light settings) to 24 s (100 k-points, spin-polarised, light settings) on 4 vCPUs (AMD EPYC), summing to 2.1 min.", "r²SCAN single point (32 atoms, 75 k-points, spin-polarised, light settings): 14 s on 16 vCPUs (AMD EPYC).", "r²SCAN relaxation (16 atoms, 243 k-points, 5 steps): 8 s on 16 vCPUs (AMD EPYC).", "r²SCAN single point with band energies (16 atoms, 196 k-points, bands at 121 k-points): 7 s on 16 vCPUs (AMD EPYC).", "r²SCAN single point with density of states (16 atoms, 147 k-points, 1,176-point k-mesh for the density of states): 12 s on 16 vCPUs (AMD EPYC).", "r²SCAN+SOC single point with density of states (16 atoms, 147 k-points, 1,176-point k-mesh for the density of states): 35 s on 16 vCPUs (AMD EPYC).", "Together these used 30 vCPU-minutes."]}}